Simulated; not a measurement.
{"formula": "K2AgAlAs2", "space_group": "Ibam", "property": "effective masses", "method": {"name": "r²SCAN+rVV10 without spin–orbit coupling or phonons, as the bare bands' conductivity masses, averaged over each edge's carriers at 300 K", "program": "The DFT code and BoltzTraP2 26.3.1", "known_error": "In our tests against HSE06 with spin–orbit coupling, r²SCAN's mean masses were 8% off for the electrons of 12 semiconductors and 13% off for the holes of nine, which were mostly too light."}, "notes": ["A carrier's mass is the harmonic mean over directions.", "The distance to the next band is the least at one k-point, among the states within 0.1 eV of the edge.", "Coordinates of k are in the reciprocal axes of the conventional cell.", "The remaining notes are on the crystal's structure and ground state.", "The gap in r²SCAN+rVV10 is typically 20 to 30% too narrow, by our tests."], "structure": {"cell": {"a": 6.224, "b": 15.352, "c": 6.2}, "sites": [["K", "8j", 0.218, 0.1743, 0], ["Ag", "4a", 0, 0, 0.25], ["Al", "4b", 0.5, 0, 0.25], ["As", "8j", 0.2115, 0.4027, 0]], "relaxed_in": "r²SCAN+rVV10", "starting_structure": "a calculated one, made by putting other elements into a structure from the Materials Project or the Crystallography Open Database and relaxing it with the learned potential PET-OMat"}, "values": {"electron_mass_mₑ": 0.17, "electron_masses_by_direction_mₑ": {"along c": 0.14, "along b": 0.17, "along a": 0.2}, "electron_density_of_states_mass_mₑ": 0.16, "effective_density_of_conduction_states_at_300_K_per_cm3": 1.6e+18, "conduction_bottom_at": "Γ", "distance_to_the_next_conduction_band_eV": 0.45, "hole_mass_mₑ": 0.5, "hole_masses_by_direction_mₑ": {"along c": 0.26, "along a": 0.46, "along b": 47}, "hole_density_of_states_mass_mₑ": 1.2, "effective_density_of_valence_states_at_300_K_per_cm3": 3.5e+19, "valence_top_at": "zone-boundary point k = (0, 1, 0)", "distance_to_the_next_valence_band_eV": 0.27}, "ground_state": {"method": "r²SCAN+rVV10", "program": "dft", "energy_above_hull_meV_per_atom": 6, "magnetic_order": "none"}, "run_times": {"this_property": ["r²SCAN+rVV10 single point with band energies, 6 runs (12 atoms, 32 k-points): from 8 s (bands at 40 k-points) to 42 s (bands at 248 k-points) on 16 vCPUs (Intel Xeon), summing to 3.0 min.", "BoltzTraP2, band interpolation and Boltzmann transport (12 atoms, 4 bands, 688 irreducible k-points): 14 s on 4 vCPUs (AMD EPYC).", "Together these used 49 vCPU-minutes."]}}